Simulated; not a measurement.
{"material": "Zr₂Ga on 3C-SiC(001)", "family": "contacts to silicon carbide", "design": {"semiconductor": "3C-SiC", "face": "(001)", "contact": "Zr2Ga"}, "name": "Zr₂Ga on 3C-SiC(001)", "semiconductor": "3C-SiC", "semiconductor_face": "(001)", "contact": "Zr2Ga", "contact_structure": "relaxed from COD 1524521", "contact_space_group": "I4/mcm", "spin": "none, so any magnetic order is left out", "terminating_element": null, "segregated_element": null, "method": "Periodic cells of alternating semiconductor and contact, each with two interfaces and its own orientation of the contact, which takes the strain. The learned potential PET-MAD chose each cell's endings and arrangement. Our DFT code then relaxed all but the semiconductor's middle in r²SCAN (PAW, 480 eV). A barrier joins r²SCAN's Fermi level to the bulk's HSE06 band edges through the electrostatic potential in that middle, with spin–orbit coupling in the valence edge. It and the interface energy are means of the cell's two interfaces. The interface energy is against the bulk semiconductor and the strained contact, whose strain energy is the learned potential's, at the chemical potentials given, and against the pure element for any added atoms. A relaxation has settled once its forces are under 0.12 eV/Å and the next step promises under 0.03 eV, or once they are under 0.35 eV/Å and two steps have gained under 0.03 eV.", "check_against_measurements": {"summary": "This method failed its comparison with measurements on such contacts. Against 8 published barriers of cleanly laid or reacted contacts on bare 6H-SiC, it was 0.39 eV off (root mean square), and 0.18 eV too high on average. Seven more, on oxygen-covered 3C-SiC, were 0.71 eV too low. Over all 15, the difference between two contacts was 0.51 eV off, which is worse than the 0.41 eV of predicting none, and had the right sign in only 12 of 23 pairs that differ by 0.2 eV or more. Most compounds, and interface energies, are unchecked. The calculated gaps are 0.11 to 0.14 eV under the measured ones in Hara's thesis (Kyoto University). So these values are this method's, and aren't known to be a real contact's.", "properties": {}}, "notes": ["with one cell, the barrier is that of the arrangement found, and another search could give a different one", "every interface is clean and at 0 K; the search lets the outer 3 to 4 Å of each crystal mix, which for a reactive metal can take up most or all of the contact, as that may be only 11 Å thick", "the search is short and can miss the lowest arrangement, and the barriers have no image lowering or band bending", "the k-mesh is shifted to leave out the zone's centre, so states at a band's very edge aren't sampled; a negative barrier means that the Fermi level lies in the band, and its size is rough", "VASP supplied the band edges' small steps from the k-mesh to the true extrema, and the spin–orbit shift"], "electron_barrier_eV": 0.38, "hole_barrier_eV": 1.84, "hse06_band_gap_eV": 2.22, "interface_energy_J_per_m2": 1.4, "values_are": "means over the cells", "cells_without_a_result": 0, "barrier_standard_error_eV": 0.27, "barrier_standard_error_is": "from the 0.27 eV by which such a contact's cells usually scatter", "chemical_potentials_against_the_elements_eV": {"Si": -0.36, "C": -0.36, "Zr": -0.4, "Ga": -0.81}, "cells": [{"contact_face": "(001)", "contact_strains_percent": [2.7, 2.7], "area_angstrom2": 47.4, "formula": "C49Ga10Si46Zr24", "electron_barrier_eV": 0.38, "hole_barrier_eV": 1.84, "interface_energy_J_per_m2": 1.4, "k_mesh": [4, 4, 1], "largest_force_eV_per_angstrom": 0.088, "relaxation_settled": true, "thickest_mixed_layer_angstrom": 0.0, "contact_atoms": 34, "contact_atoms_over_3.6_angstrom_from_the_semiconductors": 22, "structure_from_the_learned_potential": {"lattice_angstrom": [[3.079, 6.157, 0.0], [-6.157, 3.079, 0.0], [-3.072, -0.017, 35.947]], "species": ["Zr", "Zr", "Zr", "Zr", "Ga", "Ga", "Zr", "Zr", "Zr", "Zr", "C", "C", "C", "C", "C", "Si", "Si", "Si", "Si", "Si", "C", "C", "C", "C", "C", "Si", "Si", "Si", "Si", "Si", "C", "C", "C", "C", "C", "Si", "Si", "Si", "Si", "Si", "C", "C", "C", "C", "C", "Si", "Si", "Si", "Si", "Si", "C", "C", "C", "C", "C", "Si", "Si", "Si", "Si", "Si", "C", "C", "C", "C", "C", "Si", "Si", "Si", "Si", "Si", "C", "C", "C", "C", "C", "Si", "Si", "Si", "Si", "Si", "C", "C", "C", "C", "C", "Si", "Si", "Si", "Si", "Si", "C", "C", "C", "C", "C", "Si", "Si", "Si", "Si", "Si", "C", "C", "C", "C", "Si", "Zr", "Zr", "Zr", "Zr", "Ga", "Ga", "Zr", "Zr", "Zr", "Zr", "Ga", "Ga", "Zr", "Zr", "Zr", "Zr", "Ga", "Ga", "Zr", "Zr", "Zr", "Zr", "Ga", "Ga"], "cartesian_positions_angstrom": [[-4.51, 5.677, -13.437], [2.022, 6.26, -13.435], [-1.638, 6.641, -13.441], [-2.024, 2.976, -13.432], [0.002, 4.617, -12.078], [-4.617, 3.079, -11.991], [0.064, 2.0, -10.561], [-0.064, 7.232, -10.563], [-3.598, 7.742, -10.521], [-2.56, 4.571, -10.526], [-4.621, 3.082, -9.481], [1.563, 6.231, -9.306], [-1.566, 3.009, -9.308], [-4.585, 6.138, -9.29], [-1.574, 6.184, -9.291], [-3.123, 3.039, -8.227], [-6.115, 3.124, -8.224], [-0.003, 3.091, -8.156], [0.001, 6.151, -8.156], [-3.078, 6.161, -8.15], [-0.001, 4.621, -7.092], [-3.092, 4.593, -7.083], [-3.065, 7.727, -7.082], [0.012, 1.55, -7.061], [-0.013, 7.693, -7.062], [-1.54, 1.542, -5.992], [1.553, 4.629, -5.995], [-1.553, 4.611, -5.995], [-4.615, 4.615, -5.981], [-1.542, 7.704, -5.98], [-4.618, 3.081, -4.89], [1.542, 3.087, -4.904], [1.536, 6.16, -4.902], [-1.537, 3.08, -4.902], [-1.542, 6.153, -4.904], [0.0, 6.157, -3.81], [-3.079, 3.079, -3.81], [-3.079, 6.157, -3.81], [0.0, 0.0, -3.81], [0.0, 3.079, -3.81], [-3.079, 1.539, -2.721], [-3.079, 4.618, -2.721], [-3.079, 7.696, -2.721], [0.0, 1.539, -2.721], [0.0, 4.618, -2.721], [1.539, 4.618, -1.633], [-1.539, 1.539, -1.633], [-1.539, 4.618, -1.633], [-1.539, 7.696, -1.633], [-4.618, 4.618, -1.633], [1.539, 6.157, -0.544], [-1.539, 3.079, -0.544], [-1.539, 6.157, -0.544], [-4.618, 3.079, -0.544], [1.539, 3.079, -0.544], [-3.079, 6.157, 0.544], [0.0, 0.0, 0.544], [0.0, 3.079, 0.544], [0.0, 6.157, 0.544], [-3.079, 3.079, 0.544], [-3.079, 7.696, 1.633], [0.0, 1.539, 1.633], [0.0, 4.618, 1.633], [-3.079, 1.539, 1.633], [-3.079, 4.618, 1.633], [-1.539, 4.618, 2.721], [-1.539, 7.696, 2.721], [-4.618, 4.618, 2.721], [1.539, 4.618, 2.721], [-1.539, 1.539, 2.721], [-1.539, 6.157, 3.81], [-4.618, 3.079, 3.81], [1.539, 3.079, 3.81], [1.539, 6.157, 3.81], [-1.539, 3.079, 3.81], [0.0, 3.077, 4.904], [-0.001, 6.152, 4.898], [-3.078, 3.077, 4.897], [-3.078, 6.156, 4.897], [0.002, 0.001, 4.898], [-3.081, 7.698, 5.986], [0.005, 7.692, 5.985], [-3.077, 4.616, 5.986], [-0.004, 4.619, 5.999], [0.006, 1.535, 5.998], [-1.537, 7.694, 7.062], [-1.538, 1.529, 7.076], [1.541, 4.621, 7.076], [-1.554, 4.605, 7.086], [-4.601, 4.624, 7.084], [-4.619, 3.076, 8.155], [-1.537, 6.155, 8.156], [1.543, 3.094, 8.167], [-1.542, 3.054, 8.168], [1.538, 6.154, 8.198], [-3.066, 6.324, 9.252], [-3.09, 2.901, 9.254], [0.01, 0.062, 9.271], [-0.01, 6.089, 9.274], [0.002, 3.073, 9.286], [-3.069, 7.791, 10.4], [-0.019, 7.598, 10.41], [-0.077, 4.557, 10.419], [0.083, 1.59, 10.422], [-3.066, 4.612, 10.846], [1.581, 3.701, 11.743], [-1.568, 2.432, 11.748], [-5.256, 3.091, 11.839], [-0.884, 6.121, 11.849], [-3.072, 4.606, 13.302], [1.549, 6.145, 13.331], [-2.956, 7.214, 14.679], [-3.179, 1.996, 14.683], [0.469, 1.639, 14.7], [-0.459, 4.49, 14.697], [1.547, 6.142, 15.949], [-3.071, 4.606, 15.964], [1.431, 3.533, 17.261], [-1.068, 6.263, 17.265], [-5.076, 2.946, 17.264], [-1.409, 2.597, 17.261], [-3.07, 4.603, 18.615], [1.548, 6.142, 18.606], [-3.192, 1.994, 19.928], [0.472, 1.649, 19.93], [-0.461, 4.48, 19.931], [-2.942, 7.211, 19.93], [1.549, 6.143, 21.229], [-3.072, 4.6, 21.258]]}, "structure_relaxed_in_r2scan": {"lattice_angstrom": [[3.079, 6.157, 0.0], [-6.157, 3.079, 0.0], [-3.073, -0.01, 35.893]], "species": ["Zr", "Zr", "Zr", "Zr", "Ga", "Ga", "Zr", "Zr", "Zr", "Zr", "C", "C", "C", "C", "C", "Si", "Si", "Si", "Si", "Si", "C", "C", "C", "C", "C", "Si", "Si", "Si", "Si", "Si", "C", "C", "C", "C", "C", "Si", "Si", "Si", "Si", "Si", "C", "C", "C", "C", "C", "Si", "Si", "Si", "Si", "Si", "C", "C", "C", "C", "C", "Si", "Si", "Si", "Si", "Si", "C", "C", "C", "C", "C", "Si", "Si", "Si", "Si", "Si", "C", "C", "C", "C", "C", "Si", "Si", "Si", "Si", "Si", "C", "C", "C", "C", "C", "Si", "Si", "Si", "Si", "Si", "C", "C", "C", "C", "C", "Si", "Si", "Si", "Si", "Si", "C", "C", "C", "C", "Si", "Zr", "Zr", "Zr", "Zr", "Ga", "Ga", "Zr", "Zr", "Zr", "Zr", "Ga", "Ga", "Zr", "Zr", "Zr", "Zr", "Ga", "Ga", "Zr", "Zr", "Zr", "Zr", "Ga", "Ga"], "cartesian_positions_angstrom": [[-4.511, 5.68, -13.402], [2.025, 6.271, -13.384], [-1.646, 6.634, -13.403], [-2.024, 2.967, -13.385], [-0.0, 4.617, -12.039], [-4.617, 3.079, -12.015], [0.058, 1.978, -10.559], [-0.057, 7.258, -10.56], [-3.626, 7.736, -10.513], [-2.532, 4.578, -10.513], [-4.618, 3.08, -9.463], [1.562, 6.233, -9.299], [-1.562, 3.002, -9.299], [-4.588, 6.146, -9.277], [-1.569, 6.17, -9.277], [-3.122, 3.038, -8.214], [-6.114, 3.12, -8.214], [0.002, 3.095, -8.16], [-0.002, 6.141, -8.16], [-3.078, 6.158, -8.139], [-0.0, 4.618, -7.088], [-3.09, 4.592, -7.076], [-3.067, 7.723, -7.076], [0.014, 1.553, -7.066], [-0.014, 7.683, -7.066], [-1.539, 1.54, -5.996], [1.552, 4.628, -5.994], [-1.552, 4.608, -5.994], [-4.616, 4.616, -5.98], [-1.541, 7.699, -5.98], [-4.618, 3.079, -4.889], [1.542, 3.086, -4.902], [1.536, 6.16, -4.901], [-1.536, 3.076, -4.901], [-1.542, 6.15, -4.902], [0.0, 6.157, -3.81], [-3.079, 3.079, -3.81], [-3.079, 6.157, -3.81], [0.0, 0.0, -3.81], [0.0, 3.079, -3.81], [-3.079, 1.539, -2.721], [-3.079, 4.618, -2.721], [-3.079, 7.696, -2.721], [0.0, 1.539, -2.721], [0.0, 4.618, -2.721], [1.539, 4.618, -1.633], [-1.539, 1.539, -1.633], [-1.539, 4.618, -1.633], [-1.539, 7.696, -1.633], [-4.618, 4.618, -1.633], [1.539, 6.157, -0.544], [-1.539, 3.079, -0.544], [-1.539, 6.157, -0.544], [-4.618, 3.079, -0.544], [1.539, 3.079, -0.544], [-3.079, 6.157, 0.544], [0.0, 0.0, 0.544], [0.0, 3.079, 0.544], [0.0, 6.157, 0.544], [-3.079, 3.079, 0.544], [-3.079, 7.696, 1.633], [0.0, 1.539, 1.633], [0.0, 4.618, 1.633], [-3.079, 1.539, 1.633], [-3.079, 4.618, 1.633], [-1.539, 4.618, 2.721], [-1.539, 7.696, 2.721], [-4.618, 4.618, 2.721], [1.539, 4.618, 2.721], [-1.539, 1.539, 2.721], [-1.539, 6.157, 3.81], [-4.618, 3.079, 3.81], [1.539, 3.079, 3.81], [1.539, 6.157, 3.81], [-1.539, 3.079, 3.81], [0.0, 3.078, 4.907], [-0.002, 6.154, 4.899], [-3.078, 3.078, 4.9], [-3.079, 6.156, 4.9], [0.002, 0.002, 4.899], [-3.08, 7.7, 5.985], [0.003, 7.691, 5.985], [-3.078, 4.617, 5.987], [-0.003, 4.621, 5.998], [0.006, 1.534, 5.998], [-1.538, 7.695, 7.069], [-1.539, 1.531, 7.08], [1.542, 4.623, 7.08], [-1.552, 4.606, 7.088], [-4.602, 4.627, 7.089], [-4.627, 3.077, 8.16], [-1.527, 6.154, 8.159], [1.546, 3.102, 8.161], [-1.543, 3.052, 8.16], [1.541, 6.156, 8.204], [-3.061, 6.322, 9.25], [-3.091, 2.909, 9.249], [0.005, 0.057, 9.29], [-0.002, 6.095, 9.29], [0.001, 3.076, 9.278], [-3.041, 7.772, 10.417], [-0.03, 7.613, 10.414], [-0.09, 4.555, 10.414], [0.094, 1.598, 10.414], [-3.078, 4.614, 10.857], [1.57, 3.715, 11.727], [-1.569, 2.436, 11.729], [-5.219, 3.087, 11.834], [-0.939, 6.143, 11.833], [-3.076, 4.611, 13.28], [1.541, 6.152, 13.305], [-2.956, 7.215, 14.663], [-3.197, 2.006, 14.66], [0.468, 1.646, 14.687], [-0.459, 4.497, 14.687], [1.544, 6.15, 15.912], [-3.074, 4.61, 15.944], [1.446, 3.538, 17.231], [-1.071, 6.253, 17.258], [-5.077, 2.963, 17.258], [-1.434, 2.602, 17.23], [-3.073, 4.608, 18.603], [1.544, 6.148, 18.584], [-3.18, 1.994, 19.918], [0.475, 1.636, 19.938], [-0.463, 4.5, 19.937], [-2.965, 7.222, 19.92], [1.544, 6.147, 21.207], [-3.072, 4.607, 21.241]]}}], "notes_on_the_results": {"notes": ["the chemical potentials given are in the middle of the range that the two crystals allow; the search could add or remove atoms at those, as if from a reservoir, and the interface energy includes what that gained; had the two crystals been their only source, with pure elements left over, the same cells would give about 1.9 J/m², or less if those elements reacted in turn"]}, "run_times": ["structure search with the learned potential PET-MAD (129 atoms): 684 s on 16 vCPUs (AMD EPYC).", "r²SCAN relaxation in our DFT code (129 atoms): 65 s on 16 vCPUs (AMD EPYC).", "r²SCAN single point in our DFT code (129 atoms): 263 s on 16 vCPUs (AMD EPYC)."]}